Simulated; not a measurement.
{"formula": "Cr2TiO5", "space_group": "Cmcm", "property": "magnetic ordering temperature, exchange couplings and magnons", "method": {"name": "r²SCAN+U (U = 1 eV on Cr and 1.4 eV on Ti) fit to collinear orders' energies, with a classical Monte Carlo", "program": "The DFT code and UppASD 6.0.2", "known_error": "On oxides and fluorides with a U it was mostly too low, and came within a quarter of the measured ordering temperature for 7 of 9 in our first test but only 1 of 11 in a second, where it gave 0.1 to 2 times the measured one, and it was far too high for a ferromagnetic iodide."}, "notes": ["The couplings are from the energies of collinear orders, with the relaxed crystal held. 22 runs were made, in cells of up to 32 atoms. The k-meshes have 24 to 48 points.", "The Curie–Weiss temperature is much rougher than an ordering temperature, and can have the wrong sign where couplings compete.", "A coupling's neighbours are the number of such pairs that an atom of its first site has, on average.", "With the same couplings, quantum spins S would have mean-field and Curie–Weiss temperatures (S + 1)/S times as large as these classical ones.", "With a U the couplings and magnons may still be too strong. Classical spins order too low, which can hide that in the temperature.", "The remaining notes are on the crystal's structure and ground state.", "In our tests on oxides, the gap in r²SCAN with a U missed measured ones by 0.5 eV on average, and was about as often too wide as too narrow.", "r²SCAN+U can choose the wrong magnetic order, or give one to a crystal that really has none."], "structure": {"cell": {"a": 3.831, "b": 9.549, "c": 9.668}, "sites": [["Cr", "8f", 0, 0.1431, 0.0583], ["Ti", "4c", 0, 0.8094, 0.25], ["O", "4c", 0, 0.2436, 0.25], ["O", "8f", 0, 0.0501, 0.6199], ["O", "8f", 0, 0.314, 0.5685]], "relaxed_in": "r²SCAN+U (U = 1 eV on Cr and 1.4 eV on Ti)", "starting_structure": "a calculated one from the Open Quantum Materials Database"}, "values": {"curie_temperature_K": 87, "mean_field_temperature_K": 132, "curie_weiss_temperature_K": 132, "model_keeps_the_order": true, "magnon_bandwidth_meV": 42, "spin_wave_stiffness_meV_Å2": 39, "exchange_stiffness_pJ_per_m": 1.0, "mean_spins_with_what_they_induce_μB": {"Cr": 3.0}, "chief_couplings": [{"pair": "Cr–Cr", "distance_Å": 2.96, "neighbours": 1, "J_meV": 8.7}, {"pair": "Cr–Cr", "distance_Å": 3.02, "neighbours": 2, "J_meV": 1.9}, {"pair": "Cr–Cr", "distance_Å": 3.71, "neighbours": 1, "J_meV": 4.9}, {"pair": "Cr–Cr", "distance_Å": 3.83, "neighbours": 2, "J_meV": 8.1}, {"pair": "Cr–Cr", "distance_Å": 4.84, "neighbours": 2, "J_meV": -0.07}, {"pair": "Cr–Cr", "distance_Å": 5.14, "neighbours": 4, "J_meV": 0.02}, {"pair": "Cr–Cr", "distance_Å": 5.33, "neighbours": 2, "J_meV": 0.11}, {"pair": "Cr–Cr", "distance_Å": 5.55, "neighbours": 2, "J_meV": 0.3}, {"pair": "Cr–Cr", "distance_Å": 5.59, "neighbours": 4, "J_meV": -0.01}, {"pair": "Cr–Cr", "distance_Å": 5.96, "neighbours": 1, "J_meV": -0.6}, {"pair": "Cr–Cr", "distance_Å": 6.34, "neighbours": 4, "J_meV": 0.14}]}, "ground_state": {"method": "r²SCAN+U", "program": "dft", "energy_above_hull_meV_per_atom": 43, "magnetic_order": "ferromagnetic"}, "notes_on_the_results": {"notes": ["They are fitted to E = −Σ J e·e over pairs of unit vectors, so a positive J favours parallel spins. There are 13 couplings, out to 7.1 Å, which take in those of longer bonds. Of the couplings, 2 are too small to tell from none, and taken as none. The fit has no separate term for 2 bonds within that reach. The fit misses the energies by 0.01 meV per spin, where those energies span 31 meV per spin.", "All of one atom's couplings add up to: Cr +34.2 meV.", "In the model this order is stable against every small turn, so no spiral, canting or other order lies lower.", "The magnons are from linear spin-wave theory without anisotropy. Their stiffness is the geometric mean of three principal values that run from 25 to 85 meV Å².", "The remaining notes are on the crystal's structure and ground state.", "The gap depends on the magnetic order: on the k-points of the final runs in r²SCAN+U, an order with opposed spins at +3.7 meV per Cr has a gap about 0.3 eV wider than the given order's."]}, "run_times": {"this_property": ["r²SCAN+U single point, 11 runs (spin-polarised): from 13 s (16 atoms, 48 k-points) to 29 s (32 atoms, 24 k-points) on 4 vCPUs (AMD EPYC), summing to 3.8 min.", "r²SCAN+U single point, 11 runs (32 atoms, spin-polarised): from 10 s (24 k-points) to 31 s (36 k-points) on 16 vCPUs, summing to 2.8 min.", "UppASD, classical Heisenberg Monte Carlo temperature scan with the model's ground state and spin waves (4 spins and 50 couplings per cell, supercells of some thousands of spins): 29 s on 16 vCPUs (AMD EPYC).", "Together these used 68 vCPU-minutes."]}}